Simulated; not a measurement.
{"formula": "Bi2W3O10(TeO3)2", "space_group": "C2/c", "property": "dielectric response", "method": {"name": "r²SCAN perturbation theory, at 0 K", "program": "dft", "known_error": "In our tests of r²SCAN on salts of Pb or Bi, without spin–orbit coupling, the static permittivity was typically 17% from the measured one and up to 68% (12 crystals), and no electronic permittivity under 10 was compared with a measurement."}, "notes": ["The indices and the reflectance, at normal incidence, hold well below the gap and above the vibrations, and the polarisability is by Clausius and Mossotti's relation. A single permittivity is a mean over directions, and the single index and the reflectance follow from the mean electronic permittivity. The principal indices are listed lowest first, and the birefringence is their spread.", "Tensors have x along a and y in the plane of a and b, and a Born tensor is that of the atom at its site's listed position, with a row for each direction of the field. An element's sites are numbered in the structure's order.", "The listed frequencies are harmonic, at Γ and transverse, with each degenerate set given once. Stability away from Γ wasn't calculated.", "The remaining notes are on the crystal's structure and ground state.", "With spin–orbit coupling a gap in r²SCAN is usually too narrow, so it needn't be nearer the real one than the gap without."], "caution": "Some of these results are doubtful; see the notes after them.", "structure": {"cell": {"a": 21.457, "b": 5.57, "c": 12.953, "beta": 124.2}, "sites": [["Bi", "8f", 0.2227, 0.1726, 0.3443], ["W", "4e", 0, 0.3605, 0.25], ["W", "8f", 0.1276, 0.145, 0.9646], ["Te", "8f", 0.0936, 0.303, 0.6555], ["O", "8f", 0.0436, 0.343, 0.8763], ["O", "8f", 0.0476, 0.1548, 0.3753], ["O", "8f", 0.0848, 0.4173, 0.2391], ["O", "8f", 0.1202, 0.111, 0.794], ["O", "8f", 0.1256, 0.0644, 0.0971], ["O", "8f", 0.1964, 0.3722, 0.0295], ["O", "8f", 0.1925, 0.3943, 0.7183], ["O", "8f", 0.1953, 0.1145, 0.4909]], "relaxed_in": "r²SCAN", "starting_structure": "a calculated one from the Materials Project"}, "values": {"static_permittivity": 33.5, "electronic_permittivity": 5.25, "ionic_permittivity": 28.2, "refractive_index": 2.29, "principal_refractive_indices": [2.238, 2.291, 2.343], "birefringence": 0.105, "reflectance_below_the_gap": 0.154, "electronic_polarisability_Å3_per_formula_unit": 44.8, "static_permittivity_tensor": [[39.2, 0, 3.0], [0, 29.9, 0], [3.0, 0, 31.3]], "electronic_permittivity_tensor": [[5.48, 0, -0.05], [0, 5.25, 0], [-0.05, 0, 5.02]], "born_charges_e": [{"site": "Bi", "mean": 5.29, "tensor": [[5.55, -0.24, -0.03], [0.17, 4.99, -0.42], [0.24, -0.01, 5.32]]}, {"site": "W1", "mean": 7.45, "tensor": [[8.04, 0, 1.66], [0, 7.18, 0], [-0.25, 0, 7.13]]}, {"site": "W2", "mean": 7.31, "tensor": [[7.18, -0.94, -0.06], [0.53, 7.67, -0.8], [0.66, -0.42, 7.07]]}, {"site": "Te", "mean": 4.42, "tensor": [[5.22, -1.6, -0.71], [0.09, 4.52, 0.2], [-0.83, 0.54, 3.53]]}, {"site": "O1", "mean": -2.88, "tensor": [[-2.91, 1.35, -1.32], [1.2, -2.96, 1.57], [-1.34, 1.85, -2.78]]}, {"site": "O2", "mean": -2.48, "tensor": [[-1.4, 0.86, -0.78], [0.63, -3.14, 2.07], [-0.41, 1.78, -2.9]]}, {"site": "O3", "mean": -2.71, "tensor": [[-4.67, -1.3, 0.69], [-0.8, -2.17, 0.87], [0.29, 0.47, -1.29]]}, {"site": "O4", "mean": -2.41, "tensor": [[-2.14, 0.51, 1.08], [0.14, -2.01, 1.33], [0.65, 0.64, -3.08]]}, {"site": "O5", "mean": -2.72, "tensor": [[-2.24, -1.18, 1.5], [-1.08, -2.19, 0.86], [1.63, 1.13, -3.73]]}, {"site": "O6", "mean": -2.37, "tensor": [[-1.99, -1.35, -0.89], [-1.83, -3.39, -1.68], [-0.87, -1.26, -1.73]]}, {"site": "O7", "mean": -2.23, "tensor": [[-3.59, -0.12, -0.54], [-0.62, -1.84, -0.58], [0.46, -0.42, -1.26]]}, {"site": "O8", "mean": -2.93, "tensor": [[-3.02, -1.73, 0.24], [-1.5, -3.05, -1.03], [-0.34, -0.98, -2.72]]}], "infrared_active_frequencies_cm-1": [44, 56, 56, 68, 85, 88, 90, 102, 106, 113, 118, 127, 128, 141, 142, 157, 168, 171, 171, 197, 204, 207, 219, 223, 233, 238, 239, 259, 267, 267, 280, 284, 291, 314, 323, 339, 340, 347, 359, 364, 369, 371, 393, 423, 426, 435, 453, 464, 487, 517, 546, 548, 591, 661, 675, 691, 708, 714, 733, 767, 793, 805, 810, 907, 945, 968], "permittivity_that_each_adds": [4.12, 0.87, 2.63, 0.14, 0.15, 1.23, 3.84, 0.16, 0.83, 0.13, 0.66, 2.78, 0.57, 0.15, 0.33, 0.44, 0.3, 0.01, 0.81, 0.0, 0.25, 0.16, 0.03, 0.0, 0.57, 0.13, 0.29, 0.21, 0.0, 0.54, 0.39, 0.07, 0.11, 0.27, 0.21, 0.16, 0.49, 0.01, 0.5, 0.11, 0.03, 0.3, 0.09, 0.03, 0.01, 0.02, 0.43, 0.17, 0.45, 0.0, 0.23, 0.31, 0.35, 0.14, 0.17, 0.27, 0.13, 0.12, 0.05, 0.06, 0.0, 0.13, 0.03, 0.04, 0.0, 0.0], "other_optical_frequencies_cm-1": [37, 54, 55, 61, 71, 72, 80, 84, 88, 98, 101, 106, 107, 115, 127, 127, 132, 147, 155, 157, 165, 187, 195, 197, 200, 204, 223, 232, 240, 256, 263, 263, 271, 282, 287, 310, 323, 326, 328, 353, 362, 363, 375, 388, 389, 399, 420, 432, 437, 444, 448, 473, 502, 573, 608, 615, 661, 669, 673, 687, 708, 724, 769, 814, 819, 834, 896, 943, 967], "highest_polar_longitudinal_frequency_cm-1": 968}, "ground_state": {"method": "r²SCAN", "program": "dft", "energy_above_hull_meV_per_atom": 0, "magnetic_order": "none"}, "notes_on_the_results": {"notes": ["The k-mesh may be coarse for the vibrations. It wasn't refined further, since a small error in their forces would change the static permittivity by under 4%.", "Of the 28.2 that the ions add to the mean permittivity, 4.12 comes from the vibration at 44 cm⁻¹ (kinetic energy 57% Bi, 16% O, 15% W and 11% Te), 3.84 from that at 90 cm⁻¹ (38% Bi, 34% W and 21% O) and 2.78 from that at 127 cm⁻¹ (43% Bi, 34% O and 16% Te). The polar vibrations' mean frequency, weighted by what each adds and taken over inverse squares, is 80 cm⁻¹.", "The lowest optical vibration's kinetic energy is 32% Te, 29% Bi, 28% W and 11% O, and the highest one's 98% O.", "The structure's symmetry forbids piezoelectricity.", "The remaining notes are on the crystal's structure and ground state.", "The ground state's band edges weren't searched for again with spin–orbit coupling, so its gap with that may be too wide.", "Without spin–orbit coupling, a wide gap in r²SCAN of an oxide of Bi is typically within about 10% of the measured edge of absorption."]}, "run_times": {"this_property": ["r²SCAN DFPT Γ-point phonons, permittivity and Born charges with their ground state (46 atoms, 24 k-points, further k-points of its own for the field's response): 3.8 min on 16 vCPUs (AMD EPYC)."]}}